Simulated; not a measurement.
{"title": "Dissociative adsorption, on bare TiN(100): GaMe₃ dissociates at its bond to Me", "sort": "dissociative adsorption", "process": "Steps of this sort occur in chemical vapour and atomic layer deposition. These molecules and this surface are one of many combinations that were calculated for comparison, and need not be a working process.", "equation": "GaMe₃ → GaMe₂* + Me*", "notation": "A star marks what is bound to the surface. Me is methyl.", "surface": "bare TiN(100)", "molecules": ["GaMe₃, trimethylgallium (TMGa)"], "series": [{"series": "on several surfaces: GaMe₃ dissociates at its bond to Me", "what_changes": "the surface", "here": "bare TiN(100)"}, {"series": "on bare TiN(100): MMe₃ dissociates at its bond to Me", "what_changes": "the central atom M", "here": "Ga"}, {"series": "on bare TiN(100): GaL₃ dissociates at its bond to L", "what_changes": "the ligand L", "here": "Me"}], "method": {"slab": "The slab was cut from the bulk crystal, with 4 atomic layers. The lowest 2 are held at the bulk's places. The cell has r²SCAN+rVV10's own lattice constants. For this record DFT relaxed all but the 52 held atoms of the slab's 104 (Ti₅₂N₅₂), in a periodic cell of 10.77 by 10.77 Å at 90° (1.16 nm²) that is 22.5 Å high.", "dft": "Plane-wave PAW DFT in our DFT code, with a cutoff of 510 eV (around which the plane waves fade out), a 3×3 mesh of k-points centred on Γ, Gaussian smearing of 0.2 eV and a dipole correction. Each gas is one molecule in a box, at the same cutoff. Structures were converged on r²SCAN+rVV10's own forces, to 0.03 eV/Å unless a doubt says otherwise, by our optimiser, in which a learned potential only chooses the next point. Each energy is then a single point with a search for lower electronic states, magnetic ones included. The values in rev-vdW-DF2 and RPBE are such single points on r²SCAN+rVV10's structures, and not those methods' own minima or saddles. RPBE has no dispersion term, so can put a state that dispersion binds, as it does a large adsorbed molecule, far too high.", "search": "Paths were searched with the potential PET-MAD (PET-MAD-S 1.6, learned from r²SCAN without spin), with D3(BJ) added. From 6 choices of reacting atoms it relaxed 201 poses with the bonds half made, tried to climb from 18 of them to saddles, and drove the bonds from 20 other starts, and found 21 paths, repeats included. The choices were of these sorts: with the molecule's Ga brought to an N atom bonded to five Ti, and its C to a Ti atom bonded to five N; over one Ti atom; with the molecule's Ga brought to a Ti atom bonded to five N, and its C to a Ti atom bonded to five N. A second learned potential made 132 further searches for saddles and relaxed 200 poses of the adsorbed gas. 7 of the lowest paths were then tried in DFT. The record gives one that runs downhill from the gas if there is one, and otherwise the lowest, preferring those without side reactions. Each saddle has a negative curvature in DFT, and was followed down on both sides. A lower path, or another reaction altogether, may exist. Any barrier between the gas and the path's start wasn't searched for in DFT.", "zero_point_terms": "They are harmonic, from the vibrations of 17 atoms at and around the reacting bonds, with all the others held. Each is for r²SCAN+rVV10's own states, and needn't suit a method whose value is between others. None is given for a value whose free molecule isn't wholly among those atoms. ", "warnings": "The optimiser's points go through the program's interface for dynamics, which can warn of a trajectory's energy whenever the search jumps to an unrelated structure. A real change of electronic state at a given structure shows against its single point, and is then listed as a doubt."}, "known_errors": ["This sort of step missed our check against measurements. Against 10 barriers from the gas to the dissociation of H₂, CH₄ and NH₃ on elemental metals, derived from experiments, r²SCAN+rVV10 was off by 0.34 eV on average (55% of their mean size), and too low in 9. Of 24 differences over 0.3 eV between those cases, r²SCAN+rVV10 had the right sign in 24, and was off by 0.26 eV (35%) on average. Most of the references are for a rigid face, where ours relaxes. That of H₂ on Ru is on the way in from the gas, where ours is a later saddle. No precursor was checked.", "In 97 random steps of this kind, searched with one potential, a second search with twice the tries found a path more than 0.1 eV lower, or one with no barrier, in 16, where barriers averaged 0.9 eV. Three slower ones hadn't ended, and neither search can find a mechanism that wasn't among its routes.", "On our structures, mostly of non-metals, VASP's single points repeated 133 of r²SCAN+rVV10's barriers to 0.008 eV on average (1% of their mean size), and 159 reaction energies to 0.012 eV (1%). A finer k-mesh moved such values by under 0.01 eV on average (under 1%), and by 0.17 eV at most.", "Reactions weren't tested so.", "Energies are electronic ones, extrapolated to no smearing, with no zero-point, thermal or entropy terms and no spin–orbit coupling. They hold for this slab and coverage, and the slab's size wasn't varied for this case."], "doubts": ["Some of these results are doubtful; see the notes after them."], "reacting_bonds": {"site_and_mechanism": "with the molecule's Ga brought to a Ti atom bonded to five N, and its C to a Ti atom bonded to five N", "bonds_to_break": ["Ga105–C110"], "pairs_that_the_search_drew_together": ["Ga105–Ti82", "C110–Ti86"]}, "outcome": "One saddle was found on the path.", "values": [{"quantity": "barrier", "definition": "The energy of the saddle less that of the path's start.", "eV": {"r²SCAN+rVV10": 1.38, "rev-vdW-DF2": 1.29, "RPBE": 1.28}, "agreement": "The slab's 2 methods with dispersion span 0.09 eV, or 7% of r²SCAN+rVV10's value.", "zero_point_term_to_add_eV": {"r²SCAN+rVV10": -0.06}}, {"quantity": "saddle's energy from the gas", "definition": "The energy of the saddle less that of the reactants apart. It's negative where the saddle lies below the gas's level.", "eV": {"rev-vdW-DF2": 0.07, "RPBE": 1.4}}, {"quantity": "reverse barrier", "definition": "The energy of the saddle less that of the path's end.", "eV": {"r²SCAN+rVV10": 0.72, "rev-vdW-DF2": 0.59, "RPBE": 0.64}, "agreement": "The slab's 2 methods with dispersion span 0.13 eV, or 18% of r²SCAN+rVV10's value.", "zero_point_term_to_add_eV": {"r²SCAN+rVV10": 0.0}}, {"quantity": "largest rise", "definition": "Each method's own largest rise from one state to a later one, between the reactants and the products, among the states that it calculated. In r²SCAN+rVV10 it's from the path's start to the saddle.", "eV": {"r²SCAN+rVV10": 1.38, "rev-vdW-DF2": 1.29, "RPBE": 1.4}, "agreement": "The slab's 2 methods with dispersion span 0.09 eV, or 7% of r²SCAN+rVV10's value.", "zero_point_term_to_add_eV": {"r²SCAN+rVV10": -0.06}}, {"quantity": "adsorption energy", "definition": "The energy of the path's start less that of the reactants apart. It's negative where the gas binds, before it reacts. Only places near the reacting sites were searched.", "eV": {"r²SCAN+rVV10": -1.57, "rev-vdW-DF2": -1.21, "RPBE": 0.11}, "agreement": "The slab's 2 methods with dispersion agree on the sign, and span 0.36 eV, or 23% of r²SCAN+rVV10's value. RPBE, without dispersion, has the opposite sign to r²SCAN+rVV10."}, {"quantity": "reaction energy", "definition": "The energy of the path's end less that of the reactants apart. It's negative where the step releases energy. The product is the minimum in which this path ends, and may not be the lowest.", "eV": {"rev-vdW-DF2": -0.51, "RPBE": 0.76}}], "notes": ["A separate search over sites and conformers found no product of this equation alone that lies more than 0.05 eV below this path's.", "The first search's path had its top at -0.20 eV from the reactants apart in r²SCAN+rVV10, and a saddle at which none of the step's bonds was clearly changing. So the search was repeated from another seed. That gave a path whose saddles and end reach -0.19 eV, and whose last energy, with any further reactions, is -0.90 eV. It was less sound or not clearly better, so this record gives the first. The first's last energy is -0.91 eV.", "No rate is given, since the barrier or the vibrations that were calculated don't support one.", "rev-vdW-DF2's values are less sure, since the program warned of the path's start, the saddle and the path's end (density in vacuum).", "RPBE's values are less sure, since the program warned of the path's start, the saddle and the path's end (density in vacuum)."], "states": {"about": "All of these are r²SCAN+rVV10's, unless a key names another method. An atom's number is its place in the cell, and a bonded neighbour is any atom within about 1.3 times the sum of the covalent radii, which at a saddle can be a mere contact. Energies count from the surface before the step, with any arriving gas far away. An imaginary wavenumber is from DFT's curvature along a direction that the optimiser's model gave, so its size is a lower limit. Stiff vibrations are the harmonic ones above 1300 cm⁻¹, of the atoms around the reacting bonds alone. Where a molecule has no bound empty level, its LUMO is a state of its box. A d band's centre is taken from 10 eV below the Fermi level to 5 eV above. The dipole is the whole cell's, and is positive where its positive end is on top.", "in_order": [{"state": "the surface before the step", "is": "a minimum", "bonded_neighbours_Å": {"Ti82": "N69 2.00, N104 2.12, N95 2.12, N103 2.12, N94 2.12", "Ti86": "N73 2.00, N93 2.12, N94 2.12, N95 2.12, N99 2.12"}, "bader_charges_e": {"Ti82": 1.84, "Ti86": 1.84}, "work_function_eV": 2.79, "d_band_centres_from_the_fermi_level_eV": {"Ti82": 0.6, "Ti86": 0.6}, "dipole_e_Å": -0.14}, {"state": "the arriving gas", "is": "a molecule of GaC₃H₉", "lengths_Å": {"Ga105–C110": 1.96}, "stiff_vibrations_per_cm": [1448, 1455, 3019, 3089, 3118], "bonded_neighbours_Å": {"Ga105": "C106 1.96, C110 1.96, C114 1.96", "C110": "H113 1.09, H112 1.09, H111 1.09, Ga105 1.96"}, "bader_charges_e": {"Ga105": 1.31, "C110": -0.41}, "homo_lumo_gap_eV": {"r²SCAN+rVV10": 5.43}}, {"state": "the path's start", "is": "a minimum", "energy_eV": -1.57, "lengths_Å": {"Ga105–C110": 2.02, "Ga105–Ti82": 3.21, "C110–Ti86": 2.67}, "stiff_vibrations_per_cm": [1438, 1462, 2999, 3052, 3101], "bonded_neighbours_Å": {"Ti82": "N69 2.01, N103 2.07, N104 2.11, N94 2.14, N95 2.16", "Ti86": "N73 2.05, N93 2.07, N94 2.12, N99 2.14, N95 2.18, C110 2.67", "Ga105": "C106 1.99, C114 2.01, C110 2.02, N95 2.07", "C110": "H113 1.09, H112 1.10, H111 1.10, Ga105 2.02, Ti86 2.67"}, "bader_charges_e": {"Ti82": 1.84, "Ti86": 1.85, "Ga105": 1.34, "C110": -0.48, "sum over the atoms from the gas": -0.15}, "work_function_eV": 2.99, "dipole_e_Å": -0.29, "other_bonds_since_the_reactants": "N95–Ga105 formed"}, {"state": "the saddle", "is": "a saddle", "lengths_Å": {"Ga105–C110": 3.61, "Ga105–Ti82": 2.56, "C110–Ti86": 2.18}, "imaginary_wavenumber_per_cm": 21, "stiff_vibrations_per_cm": [1427, 1430, 2965, 3036, 3056], "bonded_neighbours_Å": {"Ti82": "N69 2.01, N94 2.03, N103 2.04, N95 2.22, N104 2.24", "Ti86": "N93 2.09, N99 2.10, N94 2.16, N95 2.19, N73 2.27, C110 2.18", "Ga105": "C114 1.96, C106 1.96, N104 2.16, N95 2.25", "C110": "H113 1.10, H112 1.10, H111 1.10, Ti86 2.18"}, "bader_charges_e": {"Ti82": 1.77, "Ti86": 1.95, "Ga105": 1.24, "C110": -0.4, "sum over the atoms from the gas": -0.12}, "work_function_eV": 2.97, "dipole_e_Å": -0.28, "other_bonds_since_the_reactants": "N95–Ga105 and N104–Ga105 formed"}, {"state": "the path's end", "is": "a minimum", "lengths_Å": {"Ga105–C110": 5.28, "Ga105–Ti82": 3.48, "C110–Ti86": 2.15}, "stiff_vibrations_per_cm": [1421, 1431, 2982, 3058, 3059], "bonded_neighbours_Å": {"Ti82": "N69 1.99, N94 2.08, N103 2.12, N95 2.12, N104 2.12", "Ti86": "N95 2.11, N99 2.12, N93 2.13, N94 2.14, N73 2.29, C110 2.15", "Ga105": "C114 2.03, C106 2.03, N104 2.14", "C110": "H112 1.10, H111 1.10, H113 1.10, Ti86 2.15"}, "bader_charges_e": {"Ti82": 1.86, "Ti86": 1.96, "Ga105": 0.71, "C110": -0.42, "sum over the atoms from the gas": -0.8}, "work_function_eV": 3.52, "dipole_e_Å": -0.63, "other_bonds_since_the_reactants": "N104–Ga105 formed"}]}, "structures": {"about": "Positions in Å of the reacting groups and the atoms that hold them, with the vacuum along +z. The slab is periodic in its plane, so two bonded atoms may be printed a cell apart. The minima and saddles are r²SCAN+rVV10's.", "the path's start": "N69 9.95 4.14 10.24; N73 12.43 2.49 10.25; Ti82 9.89 4.15 12.25; Ti86 12.43 2.43 12.30; N93 12.85 0.40 12.37; N94 10.34 2.06 12.37; N95 12.00 4.56 12.45; N99 14.51 2.89 12.38; N103 7.87 3.73 12.40; N104 9.52 6.22 12.36; Ga105 12.18 4.34 14.50; C106 10.51 5.09 15.26; H107 10.40 6.17 15.14; H108 10.53 4.88 16.34; H109 9.59 4.63 14.88; C110 12.25 2.37 14.96; H111 12.79 2.44 15.92; H112 12.79 1.59 14.42; H113 11.25 2.00 15.17; C114 13.87 5.27 15.04; H115 13.74 6.35 15.14; H116 14.05 4.86 16.04; H117 14.82 5.10 14.52", "the saddle": "N69 9.94 4.13 10.22; N73 12.42 2.50 10.26; Ti82 9.86 4.00 12.22; Ti86 12.45 2.46 12.52; N93 12.85 0.41 12.37; N94 10.34 2.04 12.36; N95 11.97 4.60 12.52; N99 14.50 2.91 12.36; N103 7.85 3.70 12.37; N104 9.55 6.20 12.54; Ga105 10.71 5.41 14.19; C106 9.65 4.05 15.14; H107 8.68 4.46 15.41; H108 10.22 3.81 16.04; H109 9.50 3.11 14.61; C110 12.56 2.36 14.70; H111 12.68 3.34 15.17; H112 13.43 1.76 15.00; H113 11.68 1.88 15.13; C114 11.72 6.80 15.14; H115 12.32 7.49 14.55; H116 11.01 7.39 15.72; H117 12.39 6.28 15.83", "the path's end": "N69 9.94 4.15 10.25; N73 12.43 2.49 10.24; Ti82 9.95 4.10 12.24; Ti86 12.44 2.49 12.53; N93 12.85 0.41 12.36; N94 10.35 2.07 12.37; N95 12.02 4.55 12.35; N99 14.51 2.90 12.36; N103 7.87 3.72 12.37; N104 9.54 6.18 12.34; Ga105 9.42 6.79 14.39; C106 7.94 5.59 15.10; H107 6.96 5.59 14.59; H108 7.72 6.01 16.08; H109 8.24 4.55 15.23; C110 12.50 2.51 14.68; H111 13.04 3.39 15.06; H112 13.01 1.62 15.07; H113 11.49 2.53 15.12; C114 11.24 6.26 15.09; H115 12.14 6.63 14.58; H116 11.29 6.74 16.08; H117 11.36 5.18 15.23"}, "notes_on_the_results": {"doubts": ["At the saddle none of the step's own bonds is clearly forming or breaking: each is either well beyond a bond's length or little changed by the unstable mode, in which Ga105 moves most. So it's either a very loose saddle or that of another motion on the way, such as a group's turning. Values that rest on it are this path's, and a better path may lie lower.", "The program warned of the electronic state or energy of the path's start (density in vacuum).", "The program warned of the electronic state or energy of the saddle (density in vacuum).", "The program warned of the electronic state or energy of the path's end (density in vacuum)."]}, "run_times": ["search for the step's paths with the learned potential PET-MAD and D3(BJ), 2 runs (117 atoms): 5,030 to 5,194 s each on 16 vCPUs (AMD EPYC).", "first guesses at the step's saddles with the learned potential PET-MAD and D3(BJ), 2 runs (117 atoms): 270 to 343 s each on 16 vCPUs (AMD EPYC, Intel Xeon).", "searches for saddles and their ends with a learned potential, and not DFT, 6 runs (117 atoms): 45 to 201 s each on one shared H100.", "turning groups about their bonds, with no energies, 2 runs: 3 to 4 s each on 4 vCPUs (AMD EPYC, Intel Xeon).", "relaxations with a learned potential, and not DFT, 3 runs (117 atoms): 26 to 60 s each on one shared H100.", "checks of the proposed structures with the learned potential PET-MAD and D3(BJ), 3 runs (117 atoms): 24 to 214 s each on 8 vCPUs (AMD EPYC).", "r²SCAN+rVV10 relaxation in our DFT code, with the learned potential PET-MAD choosing the steps, 6 runs (104 to 117 atoms): 125 to 433 s each on 16 vCPUs (AMD EPYC, Intel Xeon).", "r²SCAN+rVV10 single point in our DFT code, with a search for lower electronic states, 12 runs (104 to 117 atoms): 661 to 1,964 s each on 16 vCPUs (AMD EPYC, AMD EPYC 9755, Intel Xeon, Intel Xeon 6975P-C, Intel Xeon Platinum 8488C).", "r²SCAN+rVV10 relaxation of a molecule in our DFT code, with the learned potential PET-MAD choosing the steps (13 atoms): 26 s on 8 vCPUs (AMD EPYC).", "r²SCAN+rVV10 single point of a molecule in our DFT code, with a search for lower electronic states (13 atoms): 27 s on 8 vCPUs (AMD EPYC).", "r²SCAN+rVV10 search for saddles and their ends in our DFT code, with the learned potential PET-MAD choosing the steps, 2 runs (117 atoms): 4,345 to 20,974 s each on 16 vCPUs (AMD EPYC, Intel Xeon).", "search for the lowest product with the learned potential PET-MAD and D3(BJ) (117 atoms): 310 s on 16 vCPUs (AMD EPYC).", "rev-vdW-DF2 single point of a molecule in our DFT code, with a search for lower electronic states (13 atoms): 32 s on 8 vCPUs (Intel Xeon).", "RPBE single point of a molecule in our DFT code, with a search for lower electronic states (13 atoms): 15 s on 8 vCPUs (AMD EPYC).", "rev-vdW-DF2 single point in our DFT code, with a search for lower electronic states (104 atoms): 488 s on 16 vCPUs (AMD EPYC).", "RPBE single point in our DFT code, with a search for lower electronic states (104 atoms): 362 s on 16 vCPUs (AMD EPYC).", "rev-vdW-DF2 single points on 3 structures in our DFT code, with a search for lower electronic states, 2 runs (117 atoms): 1,134 to 2,407 s each on 16 vCPUs (AMD EPYC, Intel Xeon).", "RPBE single points on 3 structures in our DFT code, with a search for lower electronic states, 2 runs (117 atoms): 1,308 to 2,882 s each on 16 vCPUs (Intel Xeon).", "r²SCAN+rVV10 force constants by finite differences in our DFT code, 7 runs (104 to 117 atoms): 3,207 to 6,409 s each on 16 vCPUs (AMD EPYC, Intel Xeon).", "r²SCAN+rVV10 force constants by finite differences in our DFT code, 2 runs (13 atoms): 153 to 278 s each on 8 vCPUs (AMD EPYC)."]}